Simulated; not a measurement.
{"formula": "YWN3", "space_group": "Cmcm", "property": "electric field gradients and quadrupole couplings", "method": {"name": "r²SCAN", "program": "dft", "known_error": "In our tests on 74 crystals, 83 quadrupole couplings of various elements lay typically 10% from the measured ones, and within 25% four times in five, though small ones can be far off."}, "notes": ["The gradients are for atoms at rest. Vzz is the tensor's principal value of largest size. A coupling is the size of eQVzz/h, for the isotope's tabulated quadrupole moment Q (Stone, IAEA, INDC(NDS)-0833, 2021). A site's number counts its element's sites in the structure's order.", "Spin–orbit coupling is left out, which can move the gradients at and beside W. In our tests it moved some heavy elements' by next to nothing, and Bi's in Bi₂Se₃ by over half.", "We haven't compared a gradient at W with measurement, so the known error doesn't cover it.", "The remaining notes are on the crystal's structure and ground state.", "The gap in r²SCAN is typically 20 to 30% too narrow, by our tests."], "caution": "The crystal's structure or ground state is in some doubt; see the notes after the results.", "structure": {"cell": {"a": 3.434, "b": 13.166, "c": 6.029}, "sites": [["Y", "4c", 0, 0.1846, 0.25], ["W", "4c", 0, 0.429, 0.25], ["N", "4c", 0, 0.9965, 0.25], ["N", "8f", 0, 0.3404, 0.0186]], "relaxed_in": "r²SCAN", "starting_structure": "a calculated one from the Materials Project"}, "values": {"sites": {"Y": {"Vzz_1e21_V_per_m2": -5.79, "asymmetry": 0.12}, "W": {"Vzz_1e21_V_per_m2": -28.6, "asymmetry": 0.33}, "N1": {"Vzz_1e21_V_per_m2": -1.11, "asymmetry": 0.38, "Vzz_axis": "along c", "isotope": "14N", "quadrupole_coupling_size_MHz": 0.549, "highest_NQR_line_MHz": 0.464}, "N2": {"Vzz_1e21_V_per_m2": -1.19, "asymmetry": 0.62, "Vzz_axis": "at 15° to its shortest bond (to W)", "isotope": "14N", "quadrupole_coupling_size_MHz": 0.588, "highest_NQR_line_MHz": 0.532}}}, "ground_state": {"method": "r²SCAN", "program": "dft", "energy_above_hull_meV_per_atom": 28, "magnetic_order": "none"}, "notes_on_the_results": {"notes": ["By Löwdin's projections, N1's p orbital along the axis of Vzz holds 1.45 electrons, and the two across it 1.39 each on average; N2's p orbital along the axis of Vzz holds 1.38 electrons, and the two across it 1.40 each on average. These counts move charge from anions to cations, so they compare only between sites with like neighbours, and to about 0.03 electron. In our tests an imbalance of under 0.2 electron followed the gradient poorly.", "The remaining notes are on the crystal's structure and ground state.", "The crystal lies 28 meV per atom above another structure of this formula, one from our own calculations in space group Pnma."]}, "run_times": {"this_property": ["r²SCAN single point with electric field gradients (10 atoms, 270 k-points): 12 s on 4 vCPUs (AMD EPYC).", "r²SCAN single point (10 atoms, 270 k-points): 12 s on 4 vCPUs (AMD EPYC).", "Together these used 96 vCPU-seconds."]}}